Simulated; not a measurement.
{"formula": "AgCd2GaS4", "space_group": "I-42m", "property": "Seebeck coefficient against doping and temperature", "of": {"carriers": "holes"}, "method": {"name": "Boltzmann equation at a constant relaxation time, on HSE06's bands with spin–orbit coupling, as our own script fitted them to its levels and r²SCAN's", "program": "The DFT code and BoltzTraP2 26.3.1", "known_error": "In our only tests with gaps over 1 eV in r²SCAN, on three oxides and TiCoSb, whose gaps reach 2.2 eV, it fell short of all 14 measured coefficients, typically by a third."}, "notes": ["BoltzTraP2 interpolated the bands from 161 k-points that symmetry leaves distinct, and misses further points near the edges by about 1 meV.", "Each mass is that of one parabolic band with as many holes and the same conductivity or Seebeck coefficient.", "The values without an axis are for grains of all orientations side by side.", "While one sign of carrier conducts, the coefficient depends on how the relaxation time changes with energy, and not on its length. The second set of values has scattering in proportion to the density of states, which in doped crystals missed measurements by more, nearly always falling short, and sometimes had the wrong sign.", "Doping only moves the Fermi level in the static crystal's bands, which is crude at 10²¹ per cm³. Phonon drag and polarons are left out, and whether the crystal can be so doped or so heated isn't calculated.", "The remaining notes are on the crystal's structure and ground state.", "r²SCAN puts Cu's and Ag's filled d levels too high, so such a compound's gap is typically 0.6 to 1.1 eV too narrow, and can close."], "structure": {"cell": {"a": 5.829, "c": 11.036}, "sites": [["Ag", "2a", 0, 0, 0], ["Cd", "4d", 0, 0.5, 0.25], ["Ga", "2b", 0, 0, 0.5], ["S", "8i", 0.2292, 0.2292, 0.3834]], "relaxed_in": "r²SCAN", "starting_structure": "a calculated one from the Alexandria database"}, "values": {"net_doping_per_cm3": [1e+18, 1e+19, 1e+20, 1e+21], "seebeck_coefficient_microvolt_per_K": {"300 K": [574, 380, 210, 96], "600 K": [720, 522, 329, 161], "900 K": [782, 584, 387, 200]}, "seebeck_coefficient_with_scattering_by_density_of_states_microvolt_per_K": {"300 K": [456, 262, 100, 17], "600 K": [599, 402, 214, 81], "900 K": [689, 491, 297, 139]}, "seebeck_coefficient_by_axis_microvolt_per_K": {"a": {"300 K": [604, 408, 227, 100], "600 K": [733, 535, 341, 168], "900 K": [791, 592, 395, 207]}, "c": {"300 K": [537, 344, 183, 87], "600 K": [694, 497, 306, 147], "900 K": [762, 564, 368, 184]}}, "conductivity_over_relaxation_time_1e18_per_ohm_m_s": {"300 K": [0.026, 0.25, 2.3, 18], "600 K": [0.018, 0.18, 1.8, 15], "900 K": [0.015, 0.15, 1.5, 13]}, "conductivity_over_relaxation_time_by_axis_1e18_per_ohm_m_s": {"a": {"300 K": [0.021, 0.21, 2.2, 18], "600 K": [0.018, 0.18, 1.8, 16], "900 K": [0.015, 0.15, 1.5, 14]}, "c": {"300 K": [0.034, 0.33, 2.7, 17], "600 K": [0.019, 0.19, 1.8, 14], "900 K": [0.014, 0.14, 1.3, 11]}}, "fermi_level_below_the_valence_band_top_eV": {"300 K": [-0.1, -0.04, 0.03, 0.14], "600 K": [-0.28, -0.16, -0.04, 0.1], "900 K": [-0.5, -0.32, -0.14, 0.06]}, "conductivity_mass_in_electron_masses": {"300 K": [1.1, 1.1, 1.2, 1.6], "600 K": [1.5, 1.5, 1.6, 1.9], "900 K": [1.9, 1.9, 1.9, 2.1]}, "seebeck_mass_in_electron_masses": {"300 K": [1.9, 1.9, 2.3, 3.4], "600 K": [2.9, 2.9, 3.0, 3.4], "900 K": [3.1, 3.1, 3.1, 3.2]}, "highest_power_factor_over_relaxation_time_1e10_W_per_m_K2_s": {"300 K": 16, "600 K": 39, "900 K": 53}, "doping_at_that_power_factor_per_cm3": {"300 K": 1e+21, "600 K": 1e+21, "900 K": 1e+21}, "seebeck_coefficient_at_that_power_factor_microvolt_per_K": {"300 K": 96, "600 K": 161, "900 K": 200}, "with_a_coefficient_of_at_least_100_microvolt_per_K": {"highest_power_factor_over_relaxation_time_1e10_W_per_m_K2_s": {"300 K": 16}, "doping_at_that_power_factor_per_cm3": {"300 K": 9e+20}, "seebeck_coefficient_at_that_power_factor_microvolt_per_K": {"300 K": 100}}, "gap_of_these_bands_eV": 2.11}, "ground_state": {"method": "r²SCAN", "program": "dft", "energy_above_hull_meV_per_atom": 1, "magnetic_order": "none"}, "notes_on_the_results": {"notes": ["The bands are r²SCAN's, corrected by a fit to HSE06's own levels at 53 k-points. Near the edges the fit misses a point that is left out of it by about 2 meV, on average.", "The bands have a gap of 2.11 eV, against a gap of 1.44 eV in r²SCAN with spin–orbit coupling.", "Within 0.3 eV of their top, the valence bands have maxima at Γ (one valley), at a point near k = (0.54, 0, 0.01) (4 valleys, 0.16 eV lower) and at Γ (one valley, shared by 2 bands, 0.19 eV lower). Here k is in the reciprocal axes of the conventional cell. Valleys with a barrier of under 15 meV between them count as one.", "The highest power factor is sought among the dopings of 10¹⁷ to 10²¹ per cm³ that give the coefficient the carriers' own sign, and leave the Fermi level within 0.5 eV of the gap. At 300, 600 and 900 K it is still rising at one of those limits. At 300 K its coefficient is under 100 μV/K in size, so the carriers' own conduction of heat would leave a poor thermoelectric."]}, "run_times": {"this_property": ["r²SCAN+SOC single point with band energies, 3 runs (8 atoms, 75 k-points): from 12 s (bands at 27 k-points) to 32 s (bands at 110 k-points) on 16 vCPUs (AMD EPYC), summing to 58 s.", "r²SCAN+SOC single point with band energies, 3 runs (8 atoms, 75 k-points): from 14 s (bands at 3 k-points) to 20 s (bands at 5 k-points) on 4 vCPUs (AMD EPYC), summing to 52 s.", "Gaussian-process model of a hybrid's correction to the bands, 3 runs: 1 to 2 s each on 4 vCPUs (Intel Xeon), summing to 5 s.", "HSE06+SOC single point with band energies, 2 runs (8 atoms, 16 k-points, light settings): 77 s (bands at 20 k-points) and 3.5 min (bands at 28 k-points) on 16 vCPUs (AMD EPYC).", "BoltzTraP2, band interpolation and Boltzmann transport (8 atoms, 10 bands, 161 irreducible k-points): 8 s on 4 vCPUs (Intel Xeon).", "BoltzTraP2, band interpolation and search for valleys (8 atoms, 10 bands, 161 irreducible k-points): 8 s on 4 vCPUs (Intel Xeon).", "Together these used 97 vCPU-minutes."]}}